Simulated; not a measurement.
{"formula": "Sr7Al13", "space_group": "P-3m1", "property": "relaxed structure and formation energy", "method": {"name": "r²SCAN", "program": "dft", "known_error": "On alloys and other crystals with few anions or none in our tests, it missed measured formation enthalpies by 0.05 eV per atom and volumes by 1.5% on average. Its competing phases and elements may have used any of our builds. Put on one zero, their energies agreed within 0.13 meV per atom in nine of ten, but about one magnetic run in fifty ended in another state."}, "notes": ["A learned potential took the relaxation's first steps, and DFT finished it. No distortion of lower symmetry was looked for, except any that an order of spins or orbitals brings, so the crystal may be unstable against one.", "The hull is built from a list of measured and predicted phases of these elements, in the same method. Most of those were relaxed by a learned potential and then loosely by DFT, which in a few left the potential's cell as it was.", "The states at the Fermi level are averaged over about 0.1 eV.", "A label such as Sr1 counts that element's sites, in the structure's order.", "The formation energy is relative to fcc Sr (ferromagnetic in r²SCAN, unlike the real metal; the moments lower that metal by about 8 meV per Sr atom) and fcc Al.", "Our list of phases has no other structure of this formula, so none was compared."], "values": {"formation_energy_eV_per_atom": -0.294, "energy_above_hull_meV_per_atom": 4, "cohesive_energy_eV_per_atom": 3.26, "band_gap_eV": 0.0, "states_at_fermi_level_per_eV_per_atom": 0.43, "unenhanced_sommerfeld_coefficient_mJ_per_K2_per_mol_of_atoms": 1.01, "density_g_per_cm3": 3.24, "volume_Å3_per_atom": 24.7, "magnetic_order": "none", "dimensions_of_bonding": 3, "is_polar": false, "nearest_neighbours_Å": {"Al–Al": 2.7, "Sr–Al": 3.32}, "neighbours": {"Sr1": "12 Al (6 at 3.71 and 6 at 3.96 Å) and 6 Sr at 3.82 Å", "Sr2 and Sr4": "12 Al at 3.38 to 3.44 Å and 4 Sr at 3.57 to 3.58 Å", "Sr3": "10 Al (1 at 3.32, 3 at 3.39 and 6 at 3.44 Å) and 4 Sr (1 at 3.57 and 3 at 3.82 Å)", "Al1 and Al3": "6 Al at 2.87 to 2.97 Å and 6 Sr at 3.42 to 3.44 Å [icosahedron]", "Al2": "3 Al at 2.70 Å and 7 Sr (1 at 3.32, 3 at 3.39 and 3 at 3.71 Å)", "Al4": "6 Al at 2.70 to 3.00 Å and 6 Sr (5 at 3.38 to 3.44 and 1 at 3.96 Å) [icosahedron]"}, "lowest_mixture_of_other_formulas": [{"formula": "SrAl2", "space_group": "Imma", "share_of_atoms": 0.787, "formation_energy_eV_per_atom": -0.3, "structure_is_from": "the Materials Project"}, {"formula": "Sr7Al10", "space_group": "R-3m", "share_of_atoms": 0.212, "formation_energy_eV_per_atom": -0.29, "structure_is_by_analogy": true}], "energy_above_that_mixture_meV_per_atom": 4}, "structure": {"cell": {"a": 5.851, "c": 16.667}, "sites": [["Sr", "1a", 0, 0, 0], ["Sr", "2c", 0, 0, 0.393], ["Sr", "2d", "1/3", "2/3", 0.1075], ["Sr", "2d", "1/3", "2/3", 0.3217], ["Al", "2d", "1/3", "2/3", 0.6468], ["Al", "2d", "1/3", "2/3", 0.908], ["Al", "3f", 0.5, 0, 0.5], ["Al", "6i", 0.1625, 0.8375, 0.784]], "relaxed_in": "r²SCAN", "before_relaxation": {"source": "a guess, made by putting other elements into another crystal's structure, and relaxing or resizing it with learned potentials", "space_group": "P-3m1", "cell": {"a": 5.881, "c": 16.629}, "sites": [["Sr", "1a", 0, 0, 0], ["Sr", "2c", 0, 0, 0.3927], ["Sr", "2d", "1/3", "2/3", 0.1068], ["Sr", "2d", "1/3", "2/3", 0.323], ["Al", "2d", "1/3", "2/3", 0.6473], ["Al", "2d", "1/3", "2/3", 0.9093], ["Al", "3f", 0.5, 0, 0.5], ["Al", "6i", 0.1625, 0.8375, 0.785]]}}, "notes_on_the_results": {"notes": ["The relaxed crystal is itself among the listed phases, one built by analogy with a form of Ba₇Al₁₃.", "No moments survive from a start with parallel spins."]}, "run_times": {"relaxation_and_ground_state": ["The learned potential PET-MAD, first guess at the structure, which DFT may not use (20 atoms): 12 s on 4 vCPUs (AMD EPYC).", "r²SCAN single point, 2 runs (20 atoms): 12 s (72 k-points, light settings) and 24 s (36 k-points, spin-polarised) on 4 vCPUs (AMD EPYC).", "r²SCAN single point, 2 runs (20 atoms): 7 s (225 k-points) and 7 s (72 k-points, spin-polarised, light settings) on 16 vCPUs (AMD EPYC).", "r²SCAN relaxation (20 atoms, 144 k-points, 5 steps): 12 s on 16 vCPUs (AMD EPYC).", "r²SCAN single point with band energies (20 atoms, 144 k-points, bands at 76 k-points): 13 s on 16 vCPUs (AMD EPYC).", "Together these used 14 vCPU-minutes."]}}